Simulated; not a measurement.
{"formula": "LiAgAt2", "space_group": "P3m1", "property": "refractive index and optical absorption", "method": {"name": "r²SCAN with spin–orbit coupling, by independent particles, with the shift that would give HSE06's gap without the coupling, and without excitons, local fields or phonons", "program": "dft", "known_error": "In our tests it missed 15 measured gaps of compounds of Tl, Pb or Bi by 0.4 eV on average, mostly too low, and eight refractive indices were 4% too high."}, "notes": ["Each transition is smeared by 0.1 eV, which limits how well an onset is placed.", "The remaining notes are on the crystal's structure and ground state.", "Nearly all the compounds of At from which the hull is built are copies of like elements' compounds, so a missing competing phase is likelier than usual.", "Spin–orbit coupling, left out unless a result names it, is strong in At. In our r²SCAN tests it raised four astatides' formation energies by 0.2 eV per At atom, lowered KAtF₄'s by as much, and narrowed the astatides' gaps by up to 0.9 eV.", "The gap in r²SCAN+rVV10 is typically 20 to 30% too narrow, by our tests.", "With spin–orbit coupling a gap in r²SCAN+rVV10 is usually too narrow, so it needn't be nearer the real one than the gap without."], "structure": {"cell": {"a": 4.705, "c": 7.609}, "sites": [["Li", "1a", 0, 0, 0], ["Ag", "1b", "1/3", "2/3", 0.4891], ["At", "1a", 0, 0, 0.6249], ["At", "1b", "1/3", "2/3", 0.1079]], "relaxed_in": "r²SCAN+rVV10", "starting_structure": "a guess, made by putting other elements into another crystal's structure, with its cell estimated from like compounds, by learned potentials and a fit to DFT's volumes"}, "values": {"refractive_index_at_long_wavelengths": 2.19, "electronic_permittivity": 4.81, "refractive_index_at_589_nm": 2.36, "refractive_index_at_589_nm_by_polarisation": {"across c": 2.36, "along c": 2.37}, "birefringence_at_long_wavelengths": 0.014, "birefringence_at_589_nm": 0.007, "abbe_number": null, "onset_of_direct_absorption_at_1_per_μm_eV": 1.65, "onset_above_band_gap_eV": 0.07, "onset_of_direct_absorption_at_10_per_μm_eV": 3.31, "direct_absorption_at_589_nm_per_μm": 4.5, "efficiency_of_an_ideal_solar_cell_0.5_μm_thick_by_direct_absorption_percent": 28.2}, "ground_state": {"method": "r²SCAN+rVV10", "program": "dft", "energy_above_hull_meV_per_atom": 40, "magnetic_order": "none"}, "notes_on_the_results": {"notes": ["Every transition is moved up by 0.50 eV, which without the coupling would make the least direct gap 2.28 eV, as in HSE06. The coupling narrows r²SCAN's least direct gap by 0.70 eV, to 1.08 eV, which the shift makes 1.58 eV. It narrows r²SCAN's band gap by 0.71 eV, and the same change turns the 2.28 eV in HSE06 into 1.58 eV.", "Some polarisation reaches 1 per μm at 1.61 eV, and at 1.77 eV all of them do, a spread of 0.15 eV. By axis, it is first reached at 1.61 eV across c and 1.77 eV along c.", "Up to 9 eV, the mean ε₂, smoothed by 0.1 eV, has peaks of 4.1 at 4.4 eV and 6.7 at 7.1 eV.", "Light of 589 nm lies above the direct gap, so the index there is the real part of a complex one, which we haven't tested and which can change fast with the wavelength. The mean index doesn't rise from 656 nm to 486, where it is 2.40 and 2.35, so it has no Abbe number.", "Sunlight (AM1.5G) offers 26.2 mA/cm² above the band gap of 1.58 eV, of which a film 500 nm thick on a mirror, with no reflection at its front, absorbs 24.0. With only the radiative loss of a perfect absorber with that gap, a film's efficiency would be 28.2%.", "Without the coupling, by the same functional and shift, absorption would reach 1 per μm at 2.32 eV, which is 0.04 eV above its band gap of 2.28 eV; the spread between polarisations would be 0.25 eV; the index at 589 nm would be 2.27; a film's efficiency would be 15.5%.", "HSE06's own gap with the coupling is 1.44 eV, where this spectrum takes 1.58."]}, "run_times": {"this_property": ["r²SCAN single point, 2 runs (4 atoms): 9 s (75 k-points) and 20 s (320 k-points) on 4 vCPUs (Intel Xeon).", "r²SCAN single point with band energies, 2 runs (4 atoms, 75 k-points): 13 s (bands at 7 k-points) and 26 s (bands at 68 k-points) on 4 vCPUs (Intel Xeon).", "HSE06 single point with band energies (4 atoms, 75 k-points, bands at 1 k-point): 10 s on 16 vCPUs (AMD EPYC).", "r²SCAN+SOC single point with band energies (4 atoms, 75 k-points, with a search for the band edges over many further k-points): 22 s on 16 vCPUs (AMD EPYC).", "r²SCAN+SOC single point with independent-particle optics (4 atoms, 144 k-points, 18,000-point k-mesh for the optics, 52 empty bands): 19 min on 32 vCPUs (Intel Xeon).", "r²SCAN single point with independent-particle optics (4 atoms, 144 k-points, 18,000-point k-mesh for the optics, 26 empty bands): 5.5 min on 16 vCPUs (Intel Xeon).", "r²SCAN single point with independent-particle optics (4 atoms, 144 k-points, 26 empty bands, k·p interpolation between the k-points): 5.8 min on 4 vCPUs (Intel Xeon).", "Together these used 12 vCPU-hours."]}}